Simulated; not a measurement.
{"formula": "MoIr2Al8", "space_group": "Immm", "property": "magnetic ordering temperature, exchange couplings and magnons", "method": {"name": "r²SCAN linear response, with a classical Monte Carlo", "program": "The DFT code and UppASD 6.0.2"}, "notes": ["The spins are turned slightly, with all the electrons free to relax, and the energy is mapped on E = −Σ J e·e over pairs of unit vectors, so a positive J favours parallel spins.", "The Curie–Weiss temperature is much rougher than an ordering temperature, and can have the wrong sign where couplings compete.", "A coupling's neighbours are the number of such pairs that an atom of its first site has, on average.", "The values leave out spin–orbit coupling.", "The remaining notes are on the crystal's structure and ground state.", "r²SCAN can give a metal moments that are too large, or that the real one lacks, and can choose the wrong order."], "caution": "Some of these results are doubtful; see the notes after them.", "values": {"curie_temperature_K": null, "mean_field_temperature_K": 222, "curie_weiss_temperature_K": 222, "model_keeps_the_order": true, "magnon_bandwidth_meV": 390, "mean_spins_with_what_they_induce_μB": {"Mo": 0.57}, "chief_couplings": [{"pair": "Mo–Mo", "distance_Å": 4.04, "neighbours": 2, "J_meV": 27.0}, {"pair": "Mo–Mo", "distance_Å": 8.09, "neighbours": 2, "J_meV": 0.7}, {"pair": "Mo–Mo", "distance_Å": 12.1, "neighbours": 8, "J_meV": 0.18}]}, "structure": {"cell": {"a": 4.043, "b": 7.453, "c": 11.008}, "sites": [["Mo", "2a", 0, 0, 0], ["Ir", "4i", 0, 0, 0.2987], ["Al", "4h", 0, 0.1876, 0.5], ["Al", "4j", 0.5, 0, 0.1501], ["Al", "8l", 0, 0.2801, 0.1598]], "relaxed_in": "r²SCAN", "starting_structure": "a calculated one from the Alexandria database"}, "ground_state": {"method": "r²SCAN", "program": "dft", "energy_above_hull_meV_per_atom": 12, "magnetic_order": "ferromagnetic", "kind_of_order_is_decided_in_this_method": false}, "notes_on_the_results": {"notes": ["In this calculation it is a metal.", "All of one atom's couplings add up to: Mo +57.3 meV. The model fades them out between 12 and 24 Å, and each sum is of the faded ones, though the chief couplings are given whole.", "In the model this order is stable against every small turn, so no spiral, canting or other order lies lower.", "In a classical Monte Carlo (UppASD) it orders at 52 K, against 222 K in mean field. Its couplings of over a twentieth of the strongest join the spins only into chains. The Monte Carlo's figure then rests on what little holds the order together, and on the shape of the sample that was simulated, so it isn't given as a value. Whether and where the real crystal orders would also depend on quantum fluctuations and on the anisotropy, which is left out.", "The magnons are from linear spin-wave theory without anisotropy, and the stiffness D of ħω = Dq² is 154 meV Å², the geometric mean of three principal values that run from 21 to 2200. That is an exchange stiffness A of 0.21 pJ/m. But the long waves depend too much on distant couplings for that to be given as a value. The higher magnons would be broadened by the electrons' spin flips. The model holds these small moments at a fixed size, so its magnons may be far off.", "The response is on a k-mesh of 675 points, with a smearing of 0.1 eV.", "A metal's distant couplings converge slowly. In our test on 142 metals of up to 16 atoms, by the force theorem, a k-mesh 1.5 times as fine, with the couplings faded out by 36 Å, changed the mean-field temperature by a median 1%. It changed those stiffnesses and magnon speeds that we would give as values by a median 3%, and one in ten by over 14%, and it reversed the order's stability against small turns in 9 of the metals.", "The remaining notes are on the crystal's structure and ground state.", "The magnetic order is undecided, since the lowest states are too close to rank with confidence."]}, "run_times": {"this_property": ["r²SCAN single point (11 atoms, 96 k-points, spin-polarised, light settings): 11 s on 4 vCPUs (AMD EPYC).", "r²SCAN single point with exchange couplings (11 atoms, 675 k-points, spin-polarised): 9.0 min on 8 vCPUs (Intel Xeon).", "UppASD, classical Heisenberg Monte Carlo temperature scan with the model's ground state and spin waves (1 spin and 168 couplings per cell, supercells of some thousands of spins): 5.1 min on 2 vCPUs (AMD EPYC).", "Together these used 83 vCPU-minutes."]}}